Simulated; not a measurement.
{"formula": "Er2Ni12P7", "space_group": "P-6", "property": "optical response and colour of a metal", "method": {"name": "r²SCAN", "program": "our DFT code", "known_error": "In our tests on 21 metals, its reflectance near 633 nm missed the measured one by 4 percentage points in the median, but by 19 to 28 in copper, TiN and AuAl₂, and in an earlier test by 38 in VN."}, "notes": ["The spectrum is that of independent particles, without local fields or spin–orbit coupling. The free electrons' damping isn't calculated, but taken as 0.1 eV. The transitions between bands are smeared by 0.1 eV, and their lifetimes, which would smooth peaks and dips, are left out.", "A reflectance is a flat surface's at normal incidence, and the colour is that of its mirror reflection in daylight. They and ε are means over polarisations. The film is free-standing and has that mean ε, and the sunlight is AM1.5G. The sphere is far smaller than the wavelength, and a value for a range is a mean over photon energy.", "The 4f electrons of Er are held in the core, so every transition from or to them is missing.", "The lowest plasmon is taken as the first energy at which ε₁ rises through zero with an ε₂ under 2, or under 5 if that zero is sharp. The strongest peak of energy loss can lie far higher. Over 8 eV ε₁ often grazes zero, so the plasmon can be many eV wide, and another zero could have counted. Its energy hasn't been tested against measurement.", "The remaining notes are on the crystal's structure and ground state.", "Er is calculated as trivalent, with its 4f electrons held in the core, so their moment and levels are left out. Its PAW file is pslibrary's, regenerated with an added f projector that was set by agreement with VASP."], "structure": {"cell": {"a": 8.958, "c": 3.65}, "sites": [["Er", "1a", 0, 0, 0], ["Er", "1d", "1/3", "2/3", 0.5], ["Ni", "3j", 0.1005, 0.3952, 0], ["Ni", "3j", 0.3921, 0.2109, 0], ["Ni", "3k", 0.0481, 0.7649, 0.5], ["Ni", "3k", 0.5455, 0.1186, 0.5], ["P", "1e", "2/3", "1/3", 0], ["P", "3j", 0.0748, 0.6289, 0], ["P", "3k", 0.2616, 0.0388, 0.5]], "relaxed_in": "r²SCAN", "starting_structure": "a calculated one from the Materials Project"}, "values": {"unscreened_plasma_energy_of_free_electrons_eV": 1.92, "least_unscreened_plasma_energy_over_polarisations_eV": 1.21, "polarisation_of_plasmon_and_onset": "along c", "lowest_plasmon_eV": 19.99, "interband_onset_eV": null, "reflectance_percent": {"450 nm": 40, "550 nm": 46, "633 nm": 49, "650 nm": 49}, "permittivity_at_633_nm": {"ε1": -0.1, "ε2": 14}, "interband_ε2": {"0.5 eV": 92, "0.75 eV": 47, "1 eV": 41, "1.25 eV": 29, "1.5 eV": 20, "2 eV": 14, "3 eV": 11, "5 eV": 7.1}, "plasmonic_quality_−ε1/ε2_at_633_nm": 0.01, "colour_CIELAB": {"L*": 73, "a*": 1, "b*": 6, "C*": 6}, "sunlight_absorbed_by_an_opaque_piece_percent": 46, "daylight_through_a_10_nm_film_percent": 33, "width_of_hyperbolic_range_eV": 0.0, "absorption_of_a_small_sphere_in_water_um2_per_um3": {"400 to 700 nm": 18, "700 to 1350 nm": 6.3}, "mean_interband_ε2_from_800_to_2500_nm": 41}, "ground_state": {"method": "r²SCAN", "program": "our DFT code", "energy_above_hull_meV_per_atom": 0, "magnetic_order_without_4f_moments": "none"}, "notes_on_the_results": {"notes": ["The free electrons' plasma energy is 1.92 eV (1.2 across c and 2.8 along c). The plasmon is given for light polarised along c, where the crystal conducts best. That polarisation's ε₁ first rises through zero at 1.71 eV, but with an ε₂ of 13 that is too damped to count as a plasmon. The lowest zero that is sharp, or has little loss, is the plasmon at 19.99 eV.", "Up to 8 eV, the mean ε₂ of the transitions between bands has a local peak of 8.3 at 6.1 eV. For light polarised along c, the ε₂ of the transitions between bands is already over 1 at 0.3 eV, the lowest energy that is looked at, so no onset is given. A clear window, in which it stays under 1 just above the plasmon, is looked for only where the plasmon lies under 5 eV.", "At 633 nm, by axis, ε is −1.9 + 15i across c and 3.5 + 13i along c. Depending on the polarisation, it reflects 52% across c and 42% along c, a contrast of 10 points.", "The absorption of a small sphere of it in water has no strong, clear peak between 0.5 and 5 eV, but rises to 51 μm² per μm³ by 5 eV. The sphere's plasmon needs ε₁ near −3.5 and a small ε₂.", "From 1.71 eV to 2.37 eV, ε₁ is negative for one polarisation and positive for another, and that is the widest of several such stretches. But to count as hyperbolic it has to be larger in size than ε₂ in both, and no such range is 0.05 eV wide. Within that stretch it comes nearest at 1.86 eV, where ε is −3.2 + 16i across c and 2.4 + 12i along c."]}, "run_times": {"this_property": ["Our DFT code, r²SCAN single point with independent-particle optics (21 atoms, 300 k-points, 291 bands, k·p interpolation between the k-points): 90 s on 16 vCPUs (AMD EPYC)."]}}